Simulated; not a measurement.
{"formula": "CaScNi2Al4", "space_group": "Amm2", "property": "Bader charges", "method": {"name": "r²SCAN, with Bader's analysis of the density", "program": "our DFT code", "known_error": "In our tests on over 100 crystals, our DFT code's and VASP's mean charges of an element differed by 0.01 e in the median, and by about 0.3 e at most, in perchlorates, where our DFT code's match a calculation with all the electrons."}, "notes": ["Sites are numbered by element in the order of the structure's list, and are given only where an element's atoms differ by 0.05 e or more.", "A Bader charge is not an oxidation state: in a salt it's usually smaller, and in an alloy it also counts how the atoms share the space.", "Our own script averages the atoms' charges, and gives any maximum of the density on a bond between two like atoms of a non-metal or metalloid to those atoms.", "Electrons between the atoms, as in an electride, count as an atom's unless the density has a maximum there."], "values": {"mean_charges_e": {"Ca": 1.3, "Sc": 1.53, "Ni": -3.1, "Al": 0.84}, "charges_of_unlike_sites_e": {"Ni1": -2.76, "Ni2": -3.43, "Al1": 0.72, "Al2": 0.96}, "mean_basin_volumes_Å3": {"Ca": 12.9, "Sc": 12.4, "Ni": 27.3, "Al": 13.9}}, "structure": {"cell": {"a": 6.882, "b": 4.01, "c": 9.82}, "sites": [["Ca", "2a", 0, 0, 0], ["Sc", "2b", 0.5, 0, 0.119], ["Ni", "2a", 0, 0, 0.2757], ["Ni", "2b", 0.5, 0, 0.8468], ["Al", "4c", 0.2015, 0, 0.7166], ["Al", "4c", 0.3096, 0, 0.4013]], "relaxed_in": "r²SCAN", "starting_structure": "a calculated one from the Open Quantum Materials Database"}, "ground_state": {"method": "r²SCAN", "program": "our DFT code", "energy_above_hull_meV_per_atom": 38, "magnetic_order": "none"}, "run_times": {"this_property": ["Our DFT code, r²SCAN single point with Bader charges (8 atoms, 750 k-points): 42 s on 4 vCPUs (AMD EPYC)."]}}